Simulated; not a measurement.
{"conductor": "NiSi (MnP type)", "space_group": "Pnma", "boundary": "(111) twin boundary", "disorientation_deg": 83, "guest": "Co in place of Ni", "series": ["The resistance that guests add to the (111) twin boundary of NiSi (MnP type)", "The resistance that Co adds to conductors' grain boundaries"], "method": "Landauer transmission at zero bias between two semi-infinite perfect crystals, from plane-wave PAW DFT in our DFT code, in r²SCAN, PBEsol and LAK (the meta-GGA of Lebeda, Aschebrock and Kümmel), all on one structure. The junction's potential comes from a slab of 160 atoms, with about 15 Å or more of each crystal, k-points that span 38 Å or more, a Gaussian smearing of 0.1 eV and no search for lower electronic states. Each crystal's potential comes from a bulk run of its own. The plane waves fade out smoothly around 510 eV in r²SCAN, 390 eV in PBEsol and 570 eV in LAK. The conductance per area, G, is averaged over the electrons' energies at 300 K, with the atoms at rest, and is summed over 664 inequivalent k-points in r²SCAN, which the program refined. With G₁ and G₂ the perfect crystals' ballistic conductances, the specific resistance is 1/G − (1/G₁ + 1/G₂)/2, a formula that takes the arriving electrons' directions to be randomised. 1 fΩ m² is 10⁻¹⁵ Ω m². Those sizes and methods are of the cell with 2.63 guests per nm². The clean boundary has the same cutoffs, in its own repeat.", "structure_found_by": "The clean boundary is flat, ordered and at 0 K. 1,863 trials on interatomic potentials, ranked by the learned potential PET-MAD, proposed its forms, at the crystal's own composition. r²SCAN relaxed the best in a periodic bicrystal, whose boundaries are about 13 Å apart, and this is the lowest that ended soundly, or the simplest that ties with it. It was then set between two perfect crystals at r²SCAN's lattice, which were held at the offset of that bicrystal's grains, and r²SCAN relaxed the 20 Å between them again, in a slab with about 7 Å or more of each. At 0.88 guests per nm², a learned potential proposed the guest's sites, r²SCAN relaxed 6 of them, and the lowest sound one was taken. Each denser cell starts from that site in a smaller repeat, with no new search, so it needn't be the lowest form at its coverage, and whether it would form wasn't calculated. Every cell was relaxed as a bicrystal with guests at one of its two boundaries, whose grains could part and slide, and then between perfect crystals as the clean one was. The guests are an ordered array, and not a random one. The dilute guest had no moment over 0.1 μB, so no cell has spin.", "tests": "On 15 ordered grain boundaries in 11 conductors, 25 Å of each crystal in the slab changed the resistance by at most 0.5%. Relaxing a region about 10 Å thicker around each of those boundaries changed its resistance by at most 2%. As a second code, SIESTA with TBtrans repeated 200 of our smaller ordered boundaries in PBEsol, on the same structures and by the same formula. Of those, 95 had a guest, and 183 were drawn at random. It gave no result on 2 more. Our DFT code's whole resistance differed from SIESTA's by a median 1.3%, and by at most 20%. In seven null tests, in which the guest was the host's own atom in a shaken supercell, the resistance came within 1.5% of the clean boundary's, and our margin for a real change is twice that. Without the refined run, what the guests add in the main method moved by a median 0.2% of the clean boundary's resistance, and by at most 3%, in 51 cells of 19 cases. A null test at copper's coherent twin was then 3.6% off, so without that run the margin is 7% at a boundary that reflects under a tenth.", "lab_check": "We found no usable measurement of what a known amount of an impurity adds to a boundary's resistance. On elemental metals' clean boundaries this method missed its lab check, as in earlier studies, since real polycrystals resisted up to several times as much.", "the_dilute_site": {"about": "A negative energy favours the boundary over the guest's lowest such site in the bulk. In 20 tests, twice the area moved such an energy by about 0.04 eV on average (3 to 6% of the mean size), and by 0.2 eV at most. The lab check above isn't of these energies.", "sort": "in place of Ni", "distance_from_the_boundary's_plane_A": 2.76, "segregation_energy_eV": {"r²SCAN": 0.05, "PBEsol": 0.05, "RPBE": 0.04}}, "by_coverage": [{"guests_per_nm2": 0.88, "guests'_spacing_along_their_rows_and_between_those_A": [10.1, 11.3], "doubts": ["Some of these results are doubtful; see the notes after them."], "results": {"r²SCAN": {"specific_resistance_fOhm_m2": 1.59, "conductance_per_fOhm_m2": 0.3098, "perfect_crystal's_ballistic_conductance_per_fOhm_m2": 0.612, "percent_of_channels_reflected": 49.4, "program's_estimate_of_the_k_sum's_error_in_the_conductance_percent": 0.7}, "PBEsol": {"specific_resistance_fOhm_m2": 1.51, "conductance_per_fOhm_m2": 0.3208, "perfect_crystal's_ballistic_conductance_per_fOhm_m2": 0.621, "percent_of_channels_reflected": 48.4, "program's_estimate_of_the_k_sum's_error_in_the_conductance_percent": 0.7}, "LAK": {"specific_resistance_fOhm_m2": 1.67, "conductance_per_fOhm_m2": 0.3013, "perfect_crystal's_ballistic_conductance_per_fOhm_m2": 0.607, "percent_of_channels_reflected": 50.3, "program's_estimate_of_the_k_sum's_error_in_the_conductance_percent": 0.7}}, "clean_boundary's_specific_resistance_fOhm_m2": {"r²SCAN": 1.55, "PBEsol": 1.47, "LAK": 1.63}, "added_resistance_fOhm_m2": {"r²SCAN": 0.04, "PBEsol": 0.04, "LAK": 0.04}, "added_as_percent_of_the_clean": {"r²SCAN": 3, "PBEsol": 3, "LAK": 3}, "agreement": "The change is within our margin of 3% in every method.", "in_r²SCAN": {"guest's_neighbours_within_1.25_times_its_shortest_bonds_A": {"Si": [2.24, 2.25, 2.25, 2.28, 2.33, 2.37], "Ni": [2.6, 2.68, 2.72, 2.74]}, "widening_over_the_clean_boundary_A": -0.01, "grains'_slide_from_the_start_A": 0.01, "largest_change_in_a_distance_under_3.5_A_from_the_start_A": 0.02, "guest's_Bader_charge_e": "left out, as the program doubted its basins"}, "notes_on_the_results": {"doubts": ["In r²SCAN and PBEsol and LAK this cell or the clean one lacks the second, refined self-consistent run, so their difference is less sure."]}}, {"guests_per_nm2": 2.63, "guests'_spacing_along_their_rows_and_between_those_A": [6.1, 6.2], "doubts": ["Some of these results are doubtful; see the notes after them."], "results": {"r²SCAN": {"specific_resistance_fOhm_m2": 1.66, "conductance_per_fOhm_m2": 0.3037, "perfect_crystal's_ballistic_conductance_per_fOhm_m2": 0.612, "percent_of_channels_reflected": 50.4, "program's_estimate_of_the_k_sum's_error_in_the_conductance_percent": 0.7}, "PBEsol": {"specific_resistance_fOhm_m2": 1.57, "conductance_per_fOhm_m2": 0.3142, "perfect_crystal's_ballistic_conductance_per_fOhm_m2": 0.621, "percent_of_channels_reflected": 49.4, "program's_estimate_of_the_k_sum's_error_in_the_conductance_percent": 0.7}, "LAK": {"specific_resistance_fOhm_m2": 1.74, "conductance_per_fOhm_m2": 0.2956, "perfect_crystal's_ballistic_conductance_per_fOhm_m2": 0.607, "percent_of_channels_reflected": 51.3, "program's_estimate_of_the_k_sum's_error_in_the_conductance_percent": 0.7}}, "clean_boundary's_specific_resistance_fOhm_m2": {"r²SCAN": 1.55, "PBEsol": 1.47, "LAK": 1.63}, "added_resistance_fOhm_m2": {"r²SCAN": 0.11, "PBEsol": 0.1, "LAK": 0.11}, "added_as_percent_of_the_clean": {"r²SCAN": 7, "PBEsol": 7, "LAK": 7}, "agreement": "All 3 methods with a value have it raise the resistance, by 7%.", "in_r²SCAN": {"guest's_neighbours_within_1.25_times_its_shortest_bonds_A": {"Si": [2.24, 2.25, 2.25, 2.28, 2.33, 2.37], "Ni": [2.61, 2.69, 2.71, 2.73]}, "widening_over_the_clean_boundary_A": -0.03, "grains'_slide_from_the_start_A": 0.03, "largest_change_in_a_distance_under_3.5_A_from_the_start_A": 0.08, "guest's_Bader_charge_e": "left out, as the program doubted its basins"}, "notes_on_the_results": {"doubts": ["In r²SCAN and PBEsol and LAK this cell or the clean one lacks the second, refined self-consistent run, so their difference is less sure."]}}], "the_boundary": {"about": "In r²SCAN, for the clean boundary in the periodic bicrystal. A bond joins unlike atoms within 2.94 Å. An atom is disturbed if its neighbours lie, as a root mean square, over a tenth of the shortest bond from their places in either grain.", "lattice_constants_A": [5.111, 3.345, 5.569], "energy_J_m2": 0.748, "excess_volume_A3_per_A2": 0.21, "repeat's_area_A2": 38.1, "the_boundary's_plane_is": "a mirror", "disturbed_atoms_per_nm2": 36.8, "net_bonds_missing_per_nm2": 10.5, "shortest_distances_A": {"bicrystal": {"Ni–Ni": 2.59, "Ni–Si": 2.23, "Si–Si": 2.27}, "bulk": {"Ni–Ni": 2.64, "Ni–Si": 2.26, "Si–Si": 2.65}}}, "structure_at_2.63_guests_per_nm2": {"guest's_place_among_the_atoms_between_counted_from_0": 23, "repeat_in_the_plane_A": [[6.1081, 0.0, 0.0], [-1.8314, 6.2326, 0.0]], "lower_crystal": {"fills_the_heights_below_A": 2.605, "vectors_A": [[6.1081, 0.0, 0.0], [-1.8314, 6.2326, 0.0], [-1.8314, 1.2567, 2.5006]], "atoms_A": [["Ni", -0.728, -0.016, 2.472], ["Ni", 0.429, 3.709, 3.684], ["Ni", 2.567, 3.73, 5.24], ["Ni", 1.41, 0.004, 4.028], ["Si", 0.004, 3.212, 1.385], ["Si", -0.303, 1.531, 4.242], ["Si", 1.835, 0.501, 6.326], ["Si", 2.142, 2.182, 3.469]]}, "atoms_between_A": [["Ni", 4.399, 2.468, 2.736], ["Si", 2.144, 2.173, 3.471], ["Ni", 0.432, 3.7, 3.686], ["Si", 1.838, 5.468, 3.826], ["Si", 4.285, 4.464, 3.88], ["Ni", 1.415, -0.003, 4.03], ["Si", -0.302, 1.524, 4.24], ["Ni", 3.551, 1.229, 4.976], ["Ni", 2.578, 3.718, 5.238], ["Si", 0.32, 3.413, 5.97], ["Ni", -1.394, 4.942, 6.18], ["Si", 1.846, 0.475, 6.331], ["Si", 2.466, 5.712, 6.391], ["Ni", 5.701, 1.24, 6.524], ["Si", 3.983, 2.766, 6.745], ["Ni", 1.736, 2.47, 7.471], ["Ni", 0.75, 4.965, 7.713], ["Si", 4.617, 4.652, 8.483], ["Ni", 2.897, 6.19, 8.693], ["Si", 0.012, 1.721, 8.826], ["Si", 2.487, 0.718, 8.915], ["Ni", 3.859, 2.51, 9.029], ["Si", 2.133, 4.03, 9.218], ["Co", -0.098, 3.673, 9.934], ["Ni", -1.088, 6.198, 10.227], ["Si", 2.807, 5.877, 11.042], ["Ni", 2.9, 1.175, 11.173], ["Si", 0.665, 1.974, 11.328], ["Si", 4.371, 2.984, 11.369], ["Ni", 2.145, 3.66, 11.416], ["Si", 0.399, 5.179, 11.535], ["Ni", 4.208, 4.915, 12.69], ["Ni", 5.108, 1.211, 12.692], ["Si", 0.401, 5.221, 13.806], ["Si", 4.351, 2.983, 13.975], ["Ni", 2.137, 3.683, 13.995], ["Si", 0.693, 1.977, 14.0], ["Ni", 2.906, 1.191, 14.225], ["Si", 2.81, 5.882, 14.345], ["Ni", 0.757, -0.009, 15.156], ["Ni", -0.098, 3.707, 15.44], ["Si", 2.178, 4.059, 16.189], ["Ni", 3.888, 2.537, 16.351], ["Si", 2.496, 0.75, 16.481], ["Si", 0.032, 1.736, 16.57], ["Ni", 4.733, -0.008, 16.692], ["Si", 4.622, 4.699, 16.927], ["Ni", 0.767, 4.986, 17.673], ["Ni", 1.751, 2.492, 17.921], ["Si", 4.009, 2.79, 18.64], ["Ni", 5.721, 1.264, 18.868], ["Si", 2.49, 5.732, 19.0], ["Si", 1.87, 0.501, 19.066], ["Ni", -1.365, 4.965, 19.219], ["Si", 0.346, 3.435, 19.425], ["Ni", 2.605, 3.737, 20.151], ["Ni", 3.58, 1.249, 20.416], ["Si", -0.273, 1.542, 21.153], ["Ni", 1.445, 0.015, 21.364], ["Si", 4.313, 4.482, 21.515], ["Si", 1.867, 5.487, 21.569], ["Ni", 0.461, 3.719, 21.708], ["Si", 2.174, 2.192, 21.922], ["Ni", 4.429, 2.487, 22.659]], "upper_crystal": {"fills_the_heights_above_A": 22.788, "vectors_A": [[-6.1081, 0.0, 0.0], [1.8314, -6.2326, 0.0], [1.8314, -1.2567, 2.5006]], "atoms_A": [["Ni", 2.597, 3.748, 20.154], ["Ni", 1.44, 0.023, 21.366], ["Ni", -0.698, 0.003, 22.922], ["Ni", 0.459, 3.728, 21.71], ["Si", 1.865, 0.52, 19.068], ["Si", 2.172, 2.201, 21.925], ["Si", 0.033, 3.231, 24.008], ["Si", -0.273, 1.55, 21.152]]}}, "notes_on_the_results": {"doubts": ["In r²SCAN the guest hardly binds to this boundary, if at all, so it wouldn't gather there. Its site lies 2.8 Å from the plane, inside a grain."]}, "run_times": ["r²SCAN relaxation between two leads, in our DFT code (110 atoms): 18 s on one H200.", "r²SCAN relaxation of a bicrystal and its third vector, in our DFT code, 4 runs (80 to 240 atoms): 53 to 131 s each on 32 vCPUs (AMD EPYC, AMD EPYC 9755, Intel Xeon).", "r²SCAN relaxation between two leads, in our DFT code, 2 runs (110 to 330 atoms): 138 to 449 s each on 32 vCPUs (AMD EPYC).", "r²SCAN transmission in our DFT code (480 atoms): 756 s on one H100.", "PBEsol transmission in our DFT code (480 atoms): 578 s on one H100.", "LAK transmission in our DFT code (480 atoms): 1,580 s on one H100.", "r²SCAN transmission in our DFT code, 2 runs (160 atoms): 1,315 to 3,105 s each on 32 vCPUs (AMD EPYC, AMD EPYC 9755).", "PBEsol transmission in our DFT code, 2 runs (160 atoms): 1,015 to 2,559 s each on 32 vCPUs (Intel Xeon).", "LAK transmission in our DFT code, 2 runs (160 atoms): 2,530 to 3,006 s each on 32 vCPUs (AMD EPYC, AMD EPYC 9755)."]}